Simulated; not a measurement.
{"film": "amorphous In–Ga–Zn oxide (In:Ga:Zn = 2:3:1)", "defect": "an oxygen vacancy", "method": "Plane-wave PAW DFT in VASP 6.6.1, with the potentials In_d, Ga_d_GW, Zn, O and H, at 450 eV, in a periodic amorphous cell of about 72 metal atoms, made self-consistent at the one k-point (¼, ¼, ¼). Each run begins with a rough one in PBEsol, which in a charged cell gives a BRMIX warning, as it starts from neutral atoms. Every run is a single point at a structure that r²SCAN relaxed in our DFT code, in a cell that a learned potential had quenched. A defect's structure is a minimum from a search about one site. It needn't be the lowest there, nor its charge the stable one. The cell has one defect for about 100 O, and a uniform background cancels any charge. Its O are matched to the perfect film's by the least movement, which also names any vacant site, and a distance from the defect is from the nearest of that site and its H. r²SCAN and LAK are meta-GGAs, and HSE06 is a screened hybrid. A shift is a core electron's binding energy, as XPS sees it, less its element's mean in the perfect cell. An initial-state shift has no hole, and is that of the depth of r²SCAN's 1s level, for the metals too. A shift with the hole comes from the cost in total energy of taking an electron from one atom's O 1s, In 3d, Ga 2p or Zn 2p shell and out of the cell, while the valence electrons relax, without spin, and the atoms and the other core electrons are held. That cost less the 1s level's depth is set against its mean over eight O, or two atoms of that metal, drawn at random from the perfect cell, and the difference is added to the initial-state shift. A defect's cell is aligned with the perfect one on the levels of the half of the atoms that lie furthest from the defect. The atoms described are any hydroxyl's O, the nearest metal to any H on metal and, where electrons are trapped, the nearby metal or pair of metals whose spheres gain most s electrons in r²SCAN. Beside an H, those must also match the metals that hold the electrons in our DFT code. If that leaves no O or no metal, the most changed one is added, which is that within 4 Å whose 1s level the defect moves most, up or down. In, Ga and Zn count as bonded to O within 2.65, 2.35 and 2.5 Å, and to H within 2.45, 2.2 and 2.25, and H to O within 1.3.", "film's_making": "The film is modelled by 8 cubic, periodic and stoichiometric cells of 174 atoms, with no surface and no hydrogen of their own. A learned potential cooled each from a melt, at 10 K/ps from 1,900 to 700 K, at no pressure. r²SCAN relaxed the cells to zero pressure, though a cube keeps a shear stress of about 1 GPa, and aged them: it put a vacancy (neutral, and +2) or a proton at each O, or a hydride beside each metal atom, relaxed, undid that and relaxed again, and kept any form that was over 0.04 eV lower with no O–O or metal–metal bond. A wider search can still find lower ones. A sputtered or ALD film isn't made so, and its structure may differ.", "known_errors": "An initial-state shift can have the wrong sign beside a defect: in our first 450 or so defects, r²SCAN's hole added 0.4 to 1.0 eV at a hydroxyl, and took 0.3 to 1.0 eV from a metal with trapped electrons, 0.2 ± 0.1 from a hydride's metal and 0.1 ± 0.2 from an O beside a vacancy. Beside a charged defect that was alone, with no free carriers, the shifts would be roughly 0.2 eV higher for each positive charge and lower for each negative one, which can be 100% of them, and that isn't added. The few drawn atoms leave the zero of the shifts with a hole unsure by about 0.04 eV, or 8% of a shift of 0.5 eV. In five defects' cells, a cutoff of 600 eV or four k-points moved r²SCAN's shifts by at most 0.01 eV, or 2% of their mean size. Between gases, such shifts were within about 5% of those of PySCF with all electrons, though each metal had only two or three gases. No larger cell was tried, and no second code has repeated a film.", "lab_check": "Against hydroxyls' measured O 1s shifts in eight crystalline hydroxides and oxyhydroxides, r²SCAN's were 14% (0.16 eV) off on average, mostly too small, which passes our bar of 25%. LAK's and HSE06's were 12% off. In amorphous InGaZnO₄, ZnGa₂O₄ and ZnAl₂O₄, seven separations of O 1s from a metal's line, less the same in that metal's own oxide, were 92% (0.23 eV) off in r²SCAN, which misses that bar, though the sources themselves scatter by 0.1 to 0.3 eV. The shifts of metal–metal bonds in GaSe and InSe had the right sign and were 33% too small, but are too few for a test. No shift at a vacancy or a hydride was checked.", "series": "XPS shifts: oxygen vacancies in amorphous In–Ga–Zn oxide (In:Ga:Zn = 2:3:1)", "cell": {"name": "cell 4, site 168", "atoms_with_no_defect": "In24 Ga36 Zn12 O102", "side_Å": 13.04, "film's_density_g/cm³": 5.81}, "charge": "0", "metals_about_the_vacant_site_in_the_perfect_film": "In2Ga", "atoms_within_4_Å_of_the_defect_or_described_below,_by_their_numbers_in_this_cell,_xyz_in_Å": "the vacant site: 0.00 0.00 0.00; Ga 50: -0.20 -1.51 0.23; In 21: 1.28 0.67 0.82; O 126: -1.87 -1.41 -0.61; O 170: -1.69 1.27 1.26; In 7: -2.26 0.83 -0.70; O 114: 1.59 1.92 -0.95; O 72: -1.05 1.24 -2.30; Ga 30: 0.79 1.19 -2.46; O 140: 0.80 -2.78 -0.62; O 141: -0.89 -2.05 2.01; Zn 64: -1.81 -0.19 2.48; O 82: 1.24 -0.52 -2.99; O 100: 3.18 -0.04 1.42; Zn 61: 2.00 -2.10 -2.02; O 81: 1.82 2.06 2.28; O 104: -0.41 0.21 3.80", "atoms": [{"line": "O 1s of atom 170", "is": "the most changed O within 4 Å", "neighbours_(and_how_many_O_each_metal_has)": "Zn at 1.91 Å (4 O), In at 2.09 Å (5 O), In at 2.11 Å (5 O)", "from_the_defect_Å": 2.46, "in_the_perfect_film": "Zn at 1.88 Å (4 O), In at 2.07 Å (5 O), In at 2.09 Å (6 O)", "moved_from_there_Å": 0.39, "initial-state_shift_in_r²SCAN_eV": 0.2, "of_which_the_change_from_the_perfect_film_eV": 0.57, "shift_with_the_hole_eV": {"r²SCAN": -0.07, "LAK": -0.06, "HSE06": -0.08}}, {"line": "In 3d of atom 21", "is": "a metal with a share of the trapped electrons", "neighbours": "O at 2.08, 2.11 and 2.18 Å; nearest metal Ga at 2.71 Å", "from_the_defect_Å": 1.66, "in_the_perfect_film": "O at 2.01, 2.02, 2.05 and 2.10 Å; nearest metal In at 3.23 Å", "moved_from_there_Å": 0.42, "s_electrons_gained_in_r²SCAN": 0.1, "initial-state_shift_in_r²SCAN_eV": 0.14, "of_which_the_change_from_the_perfect_film_eV": 0.16, "shift_with_the_hole_eV": {"r²SCAN": -0.29, "LAK": -0.31, "HSE06": -0.31}}, {"line": "Ga 2p of atom 50", "is": "a metal with a share of the trapped electrons", "neighbours": "O at 1.82, 1.87 and 1.99 Å; nearest metal In at 2.71 Å", "from_the_defect_Å": 1.54, "in_the_perfect_film": "O at 1.79, 1.82, 1.83 and 1.95 Å; nearest metal Ga at 3.13 Å", "moved_from_there_Å": 0.36, "s_electrons_gained_in_r²SCAN": 0.06, "initial-state_shift_in_r²SCAN_eV": 0.28, "of_which_the_change_from_the_perfect_film_eV": 0.41, "shift_with_the_hole_eV": {"r²SCAN": -0.15, "LAK": -0.21, "HSE06": -0.16}}], "other_atoms_within_4_Å": {"columns": "the atom (and its neighbours), its distance from the defect in Å, its initial-state shift in r²SCAN, and the change in that from the perfect film, in eV", "rows": ["O 126 (InGa2) 2.42 -0.06 0.23", "In 7 (5 O, was 6 O) 2.51 -0.02 0.16", "O 114 (InGa2) 2.67 0.40 -0.10", "O 72 (InGaZn) 2.82 -0.17 0.18", "Ga 30 (4 O) 2.84 -0.07 -0.01", "O 140 (GaZn2) 2.96 -0.21 -0.15", "O 141 (InGa2Zn) 3.01 0.96 -0.09", "Zn 64 (4 O) 3.07 0.37 0.23", "O 82 (Ga2Zn) 3.28 0.08 0.04", "O 100 (In2Ga) 3.48 -0.62 -0.37", "Zn 61 (4 O) 3.53 -0.39 0.01", "O 81 (In3) 3.57 -0.68 -0.28", "O 104 (InGaZn) 3.83 -0.16 -0.10"]}, "initial-state_shifts_in_r²SCAN_of_the_cell's_101_O": {"mean_change_from_the_perfect_film_of_the_10_within_4_Å_eV": -0.01, "greatest_eV": {"here": 0.96, "at_the_same_sites_in_the_perfect_film": 1.05}, "number_over_+0.8_eV": {"here": 2, "at_the_same_sites_in_the_perfect_film": 1}}, "mean_seconds_for_one_hole_on_16_vCPUs,_with_the_last_two_starting_from_r²SCAN's_orbitals": {"the start in PBEsol": 272, "r²SCAN": 412, "LAK": 498, "HSE06": 2970}, "run_times": ["r²SCAN ground state, with core levels and field gradients, in VASP, 2 runs (173 to 174 atoms): 650 to 665 s each on 16 vCPUs (AMD EPYC, Intel Xeon).", "single points with a core hole in r²SCAN, then LAK, then HSE06, in VASP, 3 runs (173 atoms): 3,835 to 4,558 s each on 16 vCPUs (AMD EPYC, Intel Xeon).", "LAK ground state, with core levels and field gradients, in VASP (173 atoms): 663 s on 16 vCPUs (AMD EPYC).", "HSE06 ground state, with core levels and field gradients, in VASP (173 atoms): 2,964 s on 16 vCPUs (AMD EPYC)."]}